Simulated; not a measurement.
{"material": "amorphous Ta₅₂Nb₄₁Ge₇ oxide", "nominal_atomic_percent": {"Ge": 2.02, "Nb": 11.83, "O": 71.14, "Ta": 15.01}, "how_its_cells_were_made": "The learned potential PET-MAD-S 1.6 cooled 6 melts of about 97 atoms (starting temperature 4100 to 4400 K) at 90 to 98 K/ps, with its pressure corrected to DFT's, to 45% of their starting temperature, and then to 300 K in a few ps. VASP, in r²SCAN+rVV10 without spin, then relaxed each glass's atoms and volume at 0 K. Springs kept the hot anions from pairing. So fast a quench leaves more disorder than a real glass has, and the composition may really crystallise or unmix.", "cell": "Number 4 of 6. One cell's values scatter about the glass's.", "atoms_in_the_cell": {"Ge": 2, "Nb": 12, "O": 69, "Ta": 14}, "structure": {"method": "A learned potential's quench, last relaxed in r²SCAN+rVV10 by our DFT code.", "cubic_cell_side_angstrom": 11.329, "positions_angstrom": {"Ge": [[1.17, 0.31, 4.65], [8.86, 5.2, 6.54]], "Nb": [[3.21, 5.82, 6.64], [4.63, 10.3, 11.11], [1.18, 10.46, 10.26], [5.62, 6.04, 9.03], [4.84, 6.82, 0.9], [1.6, 7.03, 3.58], [6.35, 2.49, 2.79], [9.34, 8.41, 10.73], [1.21, 6.81, 0.37], [10.53, 1.51, 8.99], [3.06, 8.16, 8.95], [8.2, 10.02, 4.13]], "O": [[6.75, 7.68, 4.78], [7.55, 4.83, 5.51], [4.05, 6.72, 9.98], [4.46, 9.33, 9.46], [8.14, 6.07, 3.28], [2.64, 11.09, 3.97], [2.96, 11.1, 10.62], [1.98, 9.63, 8.66], [9.1, 0.76, 9.89], [6.32, 4.27, 9.26], [9.67, 0.4, 1.09], [5.08, 1.29, 3.67], [9.11, 8.83, 3.13], [2.03, 8.26, 10.7], [4.45, 9.58, 5.14], [4.29, 10.64, 1.74], [4.68, 6.28, 5.32], [6.02, 5.78, 11.15], [10.56, 3.32, 9.91], [6.0, 3.5, 1.25], [11.13, 5.77, 8.18], [9.14, 6.97, 6.74], [4.21, 7.63, 7.4], [8.82, 4.52, 8.14], [1.54, 2.31, 1.57], [5.71, 4.04, 3.83], [10.44, 2.7, 1.83], [10.53, 5.0, 5.88], [7.53, 2.24, 10.85], [11.21, 8.53, 7.2], [3.04, 6.52, 1.1], [8.66, 4.86, 11.03], [1.95, 4.47, 6.21], [1.26, 4.87, 0.5], [5.21, 8.58, 0.58], [4.23, 5.04, 7.9], [9.61, 0.75, 7.41], [10.93, 7.19, 4.36], [1.05, 10.62, 0.98], [0.49, 7.57, 1.93], [0.42, 1.02, 10.6], [7.08, 1.03, 1.74], [6.62, 7.7, 9.45], [0.12, 2.65, 7.65], [6.4, 10.24, 3.66], [0.19, 3.33, 3.92], [8.16, 9.79, 11.18], [6.56, 9.13, 7.09], [1.98, 6.77, 7.89], [0.12, 11.08, 8.62], [9.96, 2.42, 5.47], [10.54, 5.29, 2.24], [1.87, 5.2, 3.16], [9.24, 7.49, 0.99], [8.1, 2.91, 3.37], [2.94, 8.11, 3.33], [1.54, 1.76, 5.53], [0.19, 10.66, 5.69], [8.85, 9.77, 5.88], [1.77, 6.99, 5.53], [9.03, 9.39, 8.47], [0.06, 0.7, 3.31], [11.04, 6.47, 10.66], [8.98, 7.01, 9.43], [5.58, 6.42, 2.54], [8.88, 0.38, 3.86], [6.07, 11.33, 10.8], [6.61, 6.44, 7.38], [10.95, 9.28, 10.58]], "Ta": [[0.43, 3.26, 5.93], [5.39, 8.23, 5.95], [7.03, 3.99, 10.99], [6.43, 5.75, 4.21], [8.0, 0.43, 0.13], [9.73, 6.88, 2.79], [0.22, 0.92, 1.25], [0.71, 3.98, 2.1], [0.08, 6.83, 6.63], [9.81, 2.11, 3.65], [4.5, 10.83, 3.55], [7.82, 7.96, 8.0], [10.02, 5.07, 9.58], [10.24, 10.34, 7.11]]}}, "density": {"method": "The volume that VASP's r²SCAN+rVV10 gave after the learned potential's quench.", "known_error": "It was 4% from the measured density (root mean square) in 45 oxide glasses and dense films.", "g_per_cm3": 5.59}, "thermal_conductivity": {"method": "Calculated by the harmonic theory of Allen and Feldman, in r²SCAN+rVV10 without spin, by our plane-wave PAW DFT code. That relaxed the cell's atoms again at its volume, to 0.003 eV/Å, and found its force constants by perturbation theory, at 500 eV and Γ. They were interpolated to 4×4×4 wavevectors, with the long-ranged forces of the Born charges. A mode's diffusivity sums its couplings to the others by the heat flux, and we gave that sum's delta function a Gaussian's standard deviation of 1.2 meV, which is four spacings of the lower half of the modes. The modes have Bose–Einstein statistics, and the structure is frozen at every temperature. Anharmonicity, the long free paths of sound waves, any electrons' heat and a film's interfaces are left out.", "known_error": "It usually reads low, and it failed its check on films. For about 55 bulk oxide glasses at room temperature, it gave a median 0.8 of the measured value, and 0.65 to 1.1 for eight in ten. About a quarter of those were measured as diffusivities, which we multiplied by our own heat capacities. For 19 oxide and nitride films the median was 0.8 too, but that range was 0.5 to 1.6, and it predicted the changes between one laboratory's films no better than assuming none. In–Zn and In–Ga–Zn oxides read 0.45 to 0.75, and no oxide of Hf or Zr could be checked. Other temperatures are nearly unchecked, and the cold values can be much lower still, as Si₃N₄'s was at 100 K.", "at_300_k_w_per_m_k": 0.673, "along_x_y_and_z_at_300_k_w_per_m_k": [0.67, 0.648, 0.702], "by_temperature_w_per_m_k": {"100 K": 0.35, "150 K": 0.474, "200 K": 0.562, "250 K": 0.626, "300 K": 0.673, "400 K": 0.734, "500 K": 0.77, "600 K": 0.792}}, "dielectric_response": {"method": "Perturbation theory in r²SCAN+rVV10 by our DFT code, on a shifted 2×2×2 mesh, with the ions' part from the harmonic modes at Γ. One soft mode can dominate that part in a cell.", "known_error": "These weren't themselves checked against measurements. In 356 oxide cells both constants were a median 2% above those of a method in VASP, whose static constant erred by about 25% against measured oxides. That one was 1.6 to 1.8 times too high for five of nine films with much La or Zr, and only 0.4 to 0.6 of the four highest measured constants, those of Nb₂O₅, SrTa₂O₆, LaLuO₃ and a bismuth borate.", "electronic_dielectric_constant": 4.18, "static_dielectric_constant": 20.7, "mean_born_charges_e": {"Ge": 3.96, "Nb": 6.02, "O": -2.48, "Ta": 6.5}}, "run_times": ["r²SCAN+rVV10 relaxation, perturbation theory with a field and Allen–Feldman sums in our DFT code (97 atoms): 627 s on 16 vCPUs (AMD EPYC)."]}